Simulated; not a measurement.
{"formula": "ZrCo4Pt", "space_group": "F-43m", "property": "magnetic ground state among collinear orders", "method": {"name": "r²SCAN", "program": "dft", "known_error": "On metals of V to Ni other than oxides and halides in our tests, it told rightly whether a magnet has a net moment or is an antiferromagnet in 82 of 96, made strong magnets' net moments 14% too large on average, and gave moments to 13 of 22 that have no magnetic order. Its competing phases and elements may have used any of our builds. Put on one zero, their energies agreed within 0.13 meV per atom in nine of ten, but about one magnetic run in fifty ended in another state."}, "notes": ["The moments are spins alone, and a site's is that within a sphere whose radius is about 0.4 of its atom's shortest bond.", "The values with spin–orbit coupling rest on a further run, with no atom moved and the spins started along c. All the others leave it out.", "Moments that are too large can reverse the polarisation's sign, as they do in iron.", "r²SCAN puts the magnetic metals Cr, Fe and Co too low in energy beside many of their compounds, so one that has been made can seem unstable, most of all where that element is among its competing phases.", "In our tests r²SCAN made most magnetic metals' net moments too large, a few by over half. A weak moment can be several times too large, and even a large one may not be real."], "caution": "Some of these results are doubtful; see the notes after them.", "values": {"magnetic_order": "ferromagnetic", "kind_of_order_is_decided_in_this_method": true, "net_moment_μB_per_formula_unit": 6.73, "magnetisation_T": 1.0, "site_moments_μB": {"Zr": -0.34, "Co": 1.88, "Pt": 0.23}, "spin_polarisation_at_fermi_level_percent": -60, "with_spin_orbit": {"sizes_of_spin_moments_μB": {"Zr": 0.34, "Co": 1.87, "Pt": 0.23}, "net_spin_moment_μB_per_formula_unit": 6.71}, "without_it_on_the_same_k_points": {"sizes_of_spin_moments_μB": {"Zr": 0.34, "Co": 1.88, "Pt": 0.23}, "net_spin_moment_μB_per_formula_unit": 6.73}, "list_of_orders": [{"order": "parallel spins", "energy_meV_per_magnetic_atom": 0}, {"order": "spins opposed in half of the Co–Co pairs at 2.39 Å and none at 2.41 Å", "energy_meV_per_magnetic_atom": 123}, {"order": "spins opposed in none of the Co–Co pairs at 2.39 Å and half at 2.41 Å", "energy_meV_per_magnetic_atom": 127}, {"order": "spins opposed in 2/3 of the Co–Co pairs at 2.39 Å and none at 2.41 Å", "energy_meV_per_magnetic_atom": 136}]}, "structure": {"cell": {"a": 6.797}, "sites": [["Zr", "4a", 0, 0, 0], ["Co", "16e", 0.6246, 0.6246, 0.6246], ["Pt", "4c", 0.25, 0.25, 0.25]], "relaxed_in": "r²SCAN", "starting_structure": "a calculated one from the Alexandria database"}, "ground_state": {"method": "r²SCAN", "program": "dft", "energy_above_hull_meV_per_atom": 80}, "notes_on_the_results": {"notes": ["By their coarse meshes of k-points, the list's energies can be several meV off.", "The polarisation is averaged over about 0.1 eV, and is negative since it favours the minority spin.", "The opposed moments on Zr are too small to count in the order's name, and over 0.5 μB they would make it ferrimagnetic.", "This is the lowest state found from nine collinear starts. The list's distances and energies, per Co, are from rougher runs with fewer k-points, on the structure relaxed from parallel spins. With the two compared states relaxed and with the full k-points, the best other state lies 97 meV per Co higher. The list leaves out further states, from +153 up."]}}